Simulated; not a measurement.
{"formula": "Zr3GaC2", "space_group": "P6_3/mmc", "property": "dilute substitutional solute", "of": {"solute": "Fe"}, "method": {"name": "r²SCAN supercell, relaxed in a fixed cell and corrected for its strain", "program": "dft", "known_error": "In pure non-magnetic metals, plain r²SCAN missed 22 measured heats of solution by 0.13 eV on average and up to 0.5, 32 changes of volume by 0.6 Å³ and up to 3.8, with transition metals' the worst, and 18 bindings with a vacancy by 0.07 eV and up to 0.2, and all three heats at saturation were 0.3 to 0.7 eV too high; no compound was checked."}, "notes": ["One atom of Fe took the place of one of Ga or Zr or C in a supercell of 108 atoms that repeats every 10.0 Å, and the atoms were relaxed in the fixed cell. Each of four unlike sites was calculated.", "An element's sites are numbered in the order in which the structure lists them."], "structure": {"cell": {"a": 3.345, "c": 19.485}, "sites": [["Zr", "2a", 0, 0, 0], ["Zr", "4f", "1/3", "2/3", 0.1333], ["Ga", "2b", 0, 0, 0.25], ["C", "4f", "1/3", "2/3", 0.5726]], "relaxed_in": "r²SCAN", "starting_structure": "a calculated one, made by putting other elements into a structure from the Materials Project or the Crystallography Open Database and relaxing it with the learned potential PET-OMat"}, "values": {"replaces": "Ga", "heat_of_solution_from_its_element_eV": 1.56, "chemical_potential_of_the_replaced_atom_for_that_heat_from_its_element_eV": -0.84, "heat_of_solution_at_saturation_eV": 1.57, "change_of_volume_Å3_per_solute_atom": -1.9, "solute_moment_μB": 3.0}, "ground_state": {"method": "r²SCAN", "program": "dft", "energy_above_hull_meV_per_atom": 0, "magnetic_order": "none"}, "notes_on_the_results": {"notes": ["Its heat of solution on Ga is 1.56 eV, counted from ferromagnetic bcc Fe (space group Im-3m). That is for the growth of the host that favours the solute most, with a chemical potential, counted from the element at 0 K, of −0.84 eV for Ga, in equilibrium with solid ZrGa from the Materials Project, solid Zr₄GaC₃ from OQMD and solid Zr₆GaC₄ from Alexandria. The heat would be 2.15 eV on Zr2, 3.92 eV on Zr1 and 4.57 eV on C, in the growth that favours each. So those differences needn't be site preferences. The Fe prefers the site of Ga to that of Zr2 by 0.91 eV where the host is grown poorest in Ga or C, and the site of Ga to that of Zr2 by 0.29 eV where it is poorest in Zr. At saturation the heat on Ga is 1.57 eV, with chemical potentials, counted from the elements at 0 K, of −0.01 eV for Fe and −0.84 eV for Ga, in equilibrium with solid ZrGa from the Materials Project, solid Zr₄GaC₃ from OQMD, solid ZrFe₅ (structure by analogy) and solid Zr₆GaC₄ from Alexandria. That heat depends on how stable solid Zr₄GaC₃, solid ZrFe₅ and solid Zr₆GaC₄ really are, for which only a predicted structure was used. The higher the heat at saturation, the less dissolves. r²SCAN puts the magnetic metal Fe too low in energy beside many of its compounds, so a heat that is counted from it may be some tenths of an eV too high, above all where the solute loses its moment.", "With the Fe on Ga, relaxing moves the nearest atoms: 6 Zr by under 0.01 Å; 6 Ga by 0.13 Å inwards. The Fe stays on the site, and as nearest neighbours has 6 Zr at 2.98 Å and 6 Ga at 3.22 Å. By the cell's stress and the host's bulk modulus, each atom of Fe would shrink the crystal by 1.9 Å³, or 12% of a mean atom's volume. The Fe has a moment of 2.95 μB. A real solute's may fluctuate or be screened, which this calculation can't show, and its size and heat depend on it. The cell has a net moment of 1.38 μB, along the solute's.", "On Zr2 the Fe would change the volume by −8.7 Å³, has a moment of 2.87 μB, and has 3 C at 2.12 Å. On Zr1 it would change the volume by −3.7 Å³, has a moment of 3.45 μB, and has 6 C at 2.41 Å. On C it would change the volume by +10.2 Å³, has a moment of 1.49 μB, and has 6 Zr at 2.39 to 2.54 Å.", "No site between the atoms was calculated. Each cell was relaxed again after the Fe had been pushed 0.3 Å off its place, so that no symmetry could hold it. That gained no more than 0.02 eV. A lower form may still have been missed. Zero-point motion and the entropy of vibrations are left out."]}, "run_times": {"this_property": ["Choice of a supercell: 2 s on 16 vCPUs (AMD EPYC).", "r²SCAN single point, 3 runs (12 atoms, 972 k-points): 22 to 37 s each on 4 vCPUs (Intel Xeon), summing to 82 s.", "r²SCAN single point, 8 runs (108 atoms, spin-polarised): from 72 s (18 k-points) to 6.1 min (108 k-points) on 16 vCPUs, summing to 26 min.", "r²SCAN relaxation in a fixed cell, 16 runs (108 atoms, 18 k-points): from 27 s (4 steps) to 7.2 min (spin-polarised, 6 steps) on 16 vCPUs, summing to 45 min.", "Together these used 19 vCPU-hours.", "Its runs, timed or not, include those on the perfect crystal, but not any shared ones behind its elements' energies and its competing phases."]}}